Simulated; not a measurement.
{"formula": "RbCuCdS2", "space_group": "Cmme", "property": "refractive index and optical absorption", "method": {"name": "r²SCAN+rVV10 by independent particles, moved to HSE06's gap, without excitons, local fields, phonons or spin–orbit coupling", "program": "dft", "known_error": "In our tests on 54 crystals with direct gaps over 1.2 eV, it missed the refractive index measured below the gap by 3% on average, while Abbe numbers were about a quarter too high, and absorption near the edge was often only half the measured."}, "notes": ["The onsets share the error of HSE06's gap. In our tests on 80 compounds of Cu or Ag, HSE06 missed the measured gap by 0.35 eV on average, and was usually too narrow.", "The remaining notes are on the crystal's structure and ground state.", "r²SCAN+rVV10 puts Cu's and Ag's filled d levels too high, so such a compound's gap is typically 0.6 to 1.1 eV too narrow, and can close."], "caution": "The crystal's structure or ground state is in some doubt; see the notes after the results.", "values": {"refractive_index_at_long_wavelengths": 2.16, "electronic_permittivity": 4.67, "refractive_index_at_589_nm": 2.26, "refractive_index_at_589_nm_by_polarisation": {"along a": 2.27, "along b": 2.24, "along c": 2.26}, "birefringence_at_long_wavelengths": 0.023, "birefringence_at_589_nm": 0.035, "abbe_number": 16, "onset_of_direct_absorption_at_1_per_μm_eV": 3.74, "onset_above_band_gap_eV": 0.67, "onset_of_direct_absorption_at_10_per_μm_eV": 4.16, "direct_absorption_at_589_nm_per_μm": 0, "efficiency_of_an_ideal_solar_cell_0.5_μm_thick_by_direct_absorption_percent": 0.5}, "structure": {"cell": {"a": 6.392, "b": 13.908, "c": 5.556}, "sites": [["Rb", "4g", 0, 0.25, 0.2414], ["Cu", "4c", 0, 0, 0], ["Cd", "4b", 0.25, 0, 0.5], ["S", "8m", 0, 0.112, 0.7364]], "relaxed_in": "r²SCAN+rVV10", "starting_structure": "a calculated one from the Alexandria database"}, "ground_state": {"method": "r²SCAN+rVV10", "program": "dft", "energy_above_hull_meV_per_atom": 15, "magnetic_order": "none"}, "notes_on_the_results": {"notes": ["Every transition is moved up by 0.92 eV, which makes the least direct gap 3.39 eV, as in HSE06. The band gap in HSE06 is 3.07 eV, and without phonons nothing is absorbed between the two.", "The transition across r²SCAN+rVV10's least direct gap, at Γ, is forbidden or nearly so: its Kane energy 2|p|²/m is under 0.01 eV. The first transition at that point whose mean Kane energy is 1 eV or more lies 0.83 eV higher.", "Direct absorption that is under 1 per μm, but can still matter in a thick piece, begins at the least direct gap of 3.39 eV.", "Some polarisation reaches 1 per μm at 3.68 eV, and at 3.86 eV all of them do, a spread of 0.18 eV. By axis, it is first reached at 3.86 eV along a, 3.68 eV along b and 3.73 eV along c.", "Up to 10 eV, the mean ε₂, smoothed by 0.1 eV, has peaks of 8.2 at 5.2 eV and 5.8 at 8.0 eV.", "Sunlight (AM1.5G) offers 1.5 mA/cm² above the band gap of 3.07 eV, of which a film 500 nm thick on a mirror, with no reflection at its front, absorbs 0.2 by direct transitions. With only the radiative loss of a perfect absorber with that gap, a film's efficiency would be 0.5%. With so indirect a gap a real film also absorbs with a phonon's help, as silicon does, and could be far more efficient.", "The remaining notes are on the crystal's structure and ground state.", "The crystal's relaxation moved far from the starting structure.", "The crystal's relaxation began in space group P2/c with 10 atoms in the primitive cell, and ended within 0.03 Å of the higher symmetry of space group Cmme."]}, "run_times": {"this_property": ["HSE06 single point with band energies (10 atoms, 36 k-points, bands at 5 k-points): 12 s on 16 vCPUs (AMD EPYC).", "r²SCAN+rVV10 single point with independent-particle optics (10 atoms, 72 k-points, 36-point k-mesh for the optics, 106 bands, k·p interpolation between the k-points): 88 s on 4 vCPUs (Intel Xeon).", "r²SCAN+rVV10 single point with independent-particle optics (10 atoms, 72 k-points, 1 k-point for the optics, 18 empty bands): 34 s on 4 vCPUs (Intel Xeon).", "Together these used 11 vCPU-minutes."]}}